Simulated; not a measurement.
{"formula": "Cu7Al", "space_group": "Fm-3m", "property": "surface energy and work function", "of": {"face": "(1 1 0)", "terminations": ["4 Cu, with Cu3Al at 1.28 Å beneath it as cut", "Cu3Al, with 4 Cu at 1.28 Å beneath it as cut"]}, "method": {"name": "r²SCAN on a slab", "program": "dft", "known_error": "In our r²SCAN tests, work functions were 0.2 eV too low on average and up to 0.7 (37 faces of 16 crystals), and five elements' mean surface energies within 21% of measurement; compounds' are untested."}, "notes": ["The surface stress is rough: in our test on one face of a metal, it went from 0.8 to 1.9 N/m with the mesh and the thickness.", "The cut breaks 48.8 Cu–Cu (2.55 Å) and 16.3 Cu–Al (2.55 Å) bonds per nm², for the two new faces together.", "The slab's two sides differ, so its energy and stress are their means, and any pair of numbers is in the order of the terminations.", "The slab is bare and stoichiometric. A learned potential (PET-OMat) chose its cut and starting positions, from which r²SCAN relaxed it, with its middle held. A reconstruction may have been missed, and no other thickness was tried."], "values": {"mean_surface_energy_J_per_m2": 1.79, "work_function_eV": [4.4, 4.25], "mean_tensile_surface_stress_averaged_over_directions_N_per_m": 1.6, "outer_atoms_move_out_from_slab_middle_A": [{"Cu": -0.1}, {"Cu": -0.1, "Al": -0.03}]}, "structure": {"cell": {"a": 7.222}, "sites": [["Cu", "4a", 0, 0, 0], ["Cu", "24d", 0, 0.25, 0.25], ["Al", "4b", 0.5, 0.5, 0.5]], "relaxed_in": "r²SCAN", "starting_structure": "a calculated one from the Alexandria database", "slab": {"atoms": 32, "thickness_A": 10.2, "surface_cell": {"a": 5.11, "b": 7.22, "gamma": 90.0}}}, "ground_state": {"method": "r²SCAN", "program": "dft", "energy_above_hull_meV_per_atom": 9, "magnetic_order": "none"}, "notes_on_the_results": {"notes": ["Another cut of this face gives 1.8 J/m²."]}, "run_times": {"this_property": ["The learned potential PET-OMat, first guess at the structure, which DFT may not use (8 atoms): 8 s on 4 vCPUs (AMD EPYC).", "The learned potential PET-OMat, screening and relaxations of candidate slabs, 3 runs (at most 112 atoms): from 23 s (1 face) to 64 s (7 faces) on 16 vCPUs (AMD EPYC), summing to 2.0 min.", "r²SCAN relaxation in a fixed cell, 3 runs (cell with vacuum): from 18 s (24 atoms, 64 k-points, 5 steps) to 47 s (32 atoms, 40 k-points, 4 steps) on 16 vCPUs (AMD EPYC), summing to 96 s.", "r²SCAN relaxation in a fixed cell (24 atoms, 64 k-points, cell with vacuum, 4 steps): 3.2 min on 4 vCPUs (AMD EPYC 7R43).", "r²SCAN single point, 5 runs: from 39 s (24 atoms, 121 k-points, cell with vacuum) to 88 s (8 atoms, 2,288 k-points) on 4 vCPUs, summing to 5.6 min.", "r²SCAN single point, 2 runs (32 atoms, 88 k-points, cell with vacuum): 35 to 63 s each on 16 vCPUs (AMD EPYC).", "Together these used 2.0 vCPU-hours.", "These runs were for 4 cuts of its faces together."]}}